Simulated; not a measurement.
{"formula": "GaNpO4(OH)2", "space_group": "P-1", "property": "Mössbauer parameters", "of": {"nucleus": "237Np"}, "method": {"name": "r²SCAN", "program": "dft", "known_error": "In our tests its isomer shifts missed 6 measured ones by 6 mm/s on average, of a range of 92."}, "notes": ["The parameters are for atoms at rest. They are calculated with harder PAW data than usual. Velocities are for the γ ray of 59.54 keV. The coupling is eQVzz, for the ground level's tabulated quadrupole moment Q of +3886 mb (Stone, IAEA, INDC(NDS)-0833, 2021).", "The isomer shift is against NpAl₂, from the density at the nucleus by a straight line that is fitted to the measured shifts of 6 sites. So few sites, of which only one is in a metal, make the known error itself unsure. The one of Np(VI) was missed by 16 mm/s when it was left out of the fit. We haven't compared this nucleus's calculated couplings with measured ones.", "Spin–orbit coupling is left out, which can move the gradients at and beside Np. In our tests it moved some heavy elements' by next to nothing, and Bi's in Bi₂Se₃ by over half.", "The remaining notes are on the crystal's structure and ground state.", "Where empty 5f levels set the gap, that in r²SCAN can be far narrower than a hybrid functional's, and we haven't tested it against measurement.", "With spin–orbit coupling a gap in r²SCAN is usually too narrow, so it needn't be nearer the real one than the gap without."], "values": {"sites": {"Np": {"isomer_shift_mm_per_s": -78, "quadrupole_coupling_mm_per_s": -113.12, "Vzz_1e21_V_per_m2": -57.8, "asymmetry": 0.41, "Vzz_axis": "at 84° to its shortest bond (to O)"}}}, "structure": {"cell": {"a": 4.95, "b": 5.015, "c": 5.457, "alpha": 62.92, "beta": 89.58, "gamma": 64.39}, "sites": [["Ga", "1a", 0, 0, 0], ["Np", "1f", 0.5, 0, 0.5], ["O", "2i", 0.0753, 0.544, 0.2281], ["O", "2i", 0.2577, 0.8593, 0.7449], ["O", "2i", 0.372, 0.8802, 0.2554], ["H", "2i", 0.111, 0.4718, 0.7901]], "relaxed_in": "r²SCAN", "starting_structure": "a calculated one from the Alexandria database"}, "ground_state": {"method": "r²SCAN", "program": "dft", "energy_above_hull_meV_per_atom": 84, "magnetic_order": "none"}, "run_times": {"this_property": ["r²SCAN single point with electric field gradients (10 atoms, 392 k-points, 800 eV cutoff): 29 s on 16 vCPUs (Intel Xeon)."]}}